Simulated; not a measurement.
{"formula": "SrIrF6", "space_group": "Fm-3m", "property": "phonon spectrum", "method": {"name": "harmonic phonons by finite displacements in r²SCAN", "program": "Our DFT code for the forces and phonopy 4.13 for the dynamical matrices, with our own scripts for the force constants, their interpolation and the sums", "known_error": "In our tests of r²SCAN, 11 of 136 crystals with a measured structure had an imaginary mode, and in 7 crystals whose lowest mode was at 20i to 73i cm⁻¹, VASP's lay within 9 cm⁻¹ of it. Those tests had phonopy's usual interpolation, and not this one, which hasn't been tested against measurement. It's least sure for the softest sound waves, which it can make too stiff or too soft, above all in layers, chains or molecules."}, "notes": ["The force constants are from frozen waves at 4 distinct wavevectors, on a superlattice that is at least 12 Å across.", "Its magnetic state has less symmetry than its space group, as has any distortion that comes with it, which can split modes, and where it makes two kinds of one named point, the softer is listed.", "The LO–TO splitting is from Born charges and ε∞ found by perturbation theory in our DFT code with PBEsol+U, on the crystal as relaxed in PBEsol+U, with a U of 2.5 eV on Ir, so the longitudinal modes and the highest frequency are less sure than the rest.", "The zone's boundary is listed only where a wave doubles the cell.", "A negative frequency is an imaginary one.", "The values leave out spin–orbit coupling.", "The remaining notes are on the crystal's structure and ground state.", "The magnetic orders were compared without spin–orbit coupling, which is strong on Ir, and can change which is lowest.", "r²SCAN can choose the wrong magnetic order, or give one to a crystal that really has none."], "caution": "Some of these results are doubtful; see the notes after them.", "structure": {"cell": {"a": 8.681}, "sites": [["Sr", "4a", 0, 0, 0], ["Ir", "4b", 0.5, 0.5, 0.5], ["F", "24e", 0.2766, 0, 0]], "relaxed_in": "r²SCAN", "starting_structure": "a calculated one from the Alexandria database"}, "values": {"has_imaginary_modes": true, "most_imaginary_frequency_cm-1": -29, "most_imaginary_at": "Γ", "highest_frequency_cm-1": 663, "optical_frequencies_at_gamma_cm-1": [-29, -29, -24, 150, 150, 166, 166, 168, 193, 193, 215, 227, 243, 243, 276, 549, 570, 570, 586, 600, 661], "frequencies_at_zone_boundary_cm-1": {"X": [-27, 25, 29, 51, 51, 57, 143, 147, 148, 167, 169, 197, 202, 202, 230, 244, 257, 277, 551, 574, 581, 596, 623, 658], "L": [21, 35, 36, 76, 80, 94, 136, 145, 147, 155, 180, 192, 200, 214, 228, 242, 244, 276, 560, 574, 584, 597, 646, 658]}, "dispersion_cm-1": {"(ζ, 0, 0)": {"ζ = 0": [-29, -29, -24, 0, 0, 0, 150, 166, 166, 168, 189, 193, 193, 215, 227, 243, 243, 276, 549, 570, 586, 600, 645, 661], "ζ = 1/4*": [-27, -16, -13, 8, 10, 49, 151, 162, 167, 170, 180, 193, 194, 214, 228, 243, 243, 276, 550, 572, 585, 600, 645, 661], "ζ = 1/2*": [-25, 15, 16, 30, 35, 81, 151, 155, 157, 168, 170, 195, 195, 211, 229, 244, 247, 277, 552, 574, 583, 599, 641, 660], "ζ = 3/4*": [-26, 22, 25, 46, 51, 73, 146, 147, 149, 168, 169, 196, 198, 206, 230, 244, 253, 277, 552, 574, 581, 597, 630, 658], "ζ = 1": [-27, 25, 29, 51, 51, 57, 143, 147, 148, 167, 169, 197, 202, 202, 230, 244, 257, 277, 551, 574, 581, 596, 623, 658]}, "(ζ, ζ, 0)": {"ζ = 0": [-29, -29, -24, 0, 0, 0, 150, 166, 166, 168, 189, 193, 193, 215, 227, 243, 243, 276, 549, 570, 586, 600, 645, 661], "ζ = 1/4*": [-14, -14, 11, 15, 47, 52, 145, 162, 163, 172, 178, 192, 195, 215, 228, 241, 244, 277, 551, 571, 585, 599, 647, 660], "ζ = 1/2*": [27, 29, 35, 39, 76, 84, 135, 154, 156, 157, 174, 192, 200, 212, 229, 240, 246, 279, 556, 572, 583, 594, 643, 660], "ζ = 3/4*": [13, 44, 53, 54, 56, 64, 144, 146, 148, 150, 171, 194, 197, 214, 229, 243, 247, 282, 556, 574, 582, 583, 628, 661], "ζ = 1": [-23, 30, 30, 51, 58, 58, 143, 143, 149, 149, 168, 195, 195, 218, 229, 245, 245, 284, 556, 574, 574, 586, 620, 662]}, "(ζ, ζ, ζ)": {"ζ = 0": [-29, -29, -24, 0, 0, 0, 150, 161, 166, 166, 191, 193, 193, 215, 227, 243, 243, 276, 555, 570, 586, 600, 641, 661], "ζ = 1/8*": [-23, -22, -19, 25, 26, 30, 149, 160, 164, 165, 190, 193, 194, 215, 227, 243, 243, 276, 556, 571, 586, 600, 641, 661], "ζ = 1/4*": [-5, 16, 18, 48, 50, 59, 145, 155, 159, 161, 186, 193, 196, 215, 228, 242, 244, 276, 558, 572, 585, 599, 643, 660], "ζ = 3/8*": [18, 31, 32, 68, 71, 83, 140, 149, 151, 157, 182, 192, 199, 214, 228, 242, 244, 276, 560, 573, 584, 598, 645, 659], "ζ = 1/2": [21, 35, 36, 76, 80, 94, 136, 145, 147, 155, 180, 192, 200, 214, 228, 242, 244, 276, 560, 574, 584, 597, 646, 658]}}, "density_of_states": {"bin_width_cm-1": 40, "percent_of_modes": [10, 12, 2, 15, 14, 9, 12, 0, 0, 0, 0, 0, 0, 3, 14, 3, 5], "percent_imaginary": 1.7}, "mean_frequency_cm-1": null, "zero_point_energy_meV_per_atom": null, "vibrational_entropy_J_per_K_mol_atoms": null, "isochoric_heat_capacity_J_per_K_mol_atoms": null}, "ground_state": {"method": "r²SCAN", "program": "our DFT code", "energy_above_hull_meV_per_atom": 47, "magnetic_order": "ferromagnetic", "kind_of_order_is_decided_in_this_method": false}, "notes_on_the_results": {"notes": ["For the interpolation, each force constant, apart from the dipoles' part, which is summed by Ewald's method, is shared among its pair's periodic images, with weights that fall as the seventh power of their distance, and the shares are then adjusted to meet Born and Huang's conditions of rotational invariance and zero stress. That leaves the modes at the superlattice's own wavevectors as they were calculated.", "There are imaginary modes at 3 of the 4 wavevectors that were calculated. The lowest calculated mode is 29i cm⁻¹ at Γ. It has 100% of its kinetic energy on F. F moves furthest. So the crystal would distort at 0 K, unless zero-point motion prevents it. Heat can make such a structure stable, which harmonic phonons can't show.", "The optical frequencies at Γ are without the shift of the longitudinal modes, which takes none above the highest.", "The sums over the modes don't count as values, since they need every mode to be real. With every imaginary mode, which is 1.7% of all, taken as a real one of the same size, the sums over the zone give a mean frequency of 260 cm⁻¹, a zero-point energy of 48.4 meV per atom, and at 298 K an entropy of 31.9 and a heat capacity of 21.0 J/(K·mol of atoms). The lowest gap in the spectrum runs from 94 to 135 cm⁻¹.", "The forces are those of its calculated ferromagnetic order at 0 K.", "The dispersion's lines are in the reciprocal axes of the conventional cell, and run from Γ up to the wave that doubles the primitive cell. A point with * is interpolated, which is least sure for the lowest branches, and can make a real mode imaginary, or an imaginary one real. At ζ = 0 the longitudinal modes have their shift for that direction. The moments make some equivalent directions unlike. Each line is only one of those, and its indices don't say which.", "The remaining notes are on the crystal's structure and ground state.", "The crystal lies 47 meV per atom above another structure of this formula, one built by analogy with a form of BaIrF₆, in space group P-1.", "The magnetic order is undecided, since the lowest states are too close to rank with confidence.", "The gap depends on the order: in r²SCAN and on the same k-points, another state, with opposed spins and no net moment, has a gap that is 0.07 eV wider.", "A distortion to a lower symmetry shifts atoms by up to 0.04 Å, which is averaged out in the structure that is given.", "Without a U, the gap in r²SCAN of a compound with moments on an open d shell can be several times too narrow."]}, "run_times": {"this_property": ["Our DFT code, r²SCAN single point (8 atoms, 8×8×8 k-mesh, spin-polarised): 27 s on 4 vCPUs (AMD EPYC).", "Our DFT code, r²SCAN single point, 24 runs (spin-polarised): from 34 s (8 atoms, 8×8×8 k-mesh) to 4.8 min (16 atoms, 256 k-points) on 16 vCPUs, summing to 45 min.", "Our DFT code, PBEsol+U single point, 7 runs (spin-polarised): from 9 s (16 atoms, 3×3×3 k-mesh, light settings) to 33 s (16 atoms, 256 k-points) on 4 vCPUs (AMD EPYC), summing to 1.8 min.", "Our DFT code, PBEsol+U search for the lowest filling of the orbitals, 2 runs (16 atoms, 8 k-points, spin-polarised, light settings): 6 to 71 s each on 4 vCPUs (AMD EPYC).", "Our DFT code, PBEsol+U relaxation (16 atoms, 64 k-points, spin-polarised, 7 steps): 24 s on 16 vCPUs (Intel Xeon).", "Our DFT code, PBEsol+U single point with band energies, 3 runs (8 atoms, 6×6×6 k-mesh, spin-polarised): from 7 s (bands at 17 k-points) to 15 s (bands at 94 k-points) on 4 vCPUs (AMD EPYC), summing to 30 s.", "Our DFT code, PBEsol+U DFPT permittivity and Born charges with their ground state (8 atoms, 5×5×5 k-mesh, further k-points of its own for the field's response, spin-polarised): 81 s on 16 vCPUs (Intel Xeon).", "phonopy, phonon spectrum and thermal properties from given force constants (8 atoms): 3 s on 4 vCPUs (AMD EPYC).", "phonopy, phonon spectrum and thermal properties from given force constants (8 atoms): 12 s on 1 vCPU (Intel Xeon).", "phonopy, phonon density of states from given force constants (8 atoms): 5 s on 1 vCPU (Intel Xeon).", "phonopy, phonon dispersion from given force constants (8 atoms): 1 s on 1 vCPU (Intel Xeon).", "Together these used 13 vCPU-hours."]}}